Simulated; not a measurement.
{"formula": "Ca3Au5", "space_group": "P-62m", "property": "relaxed structure and formation energy", "method": {"name": "r²SCAN", "program": "dft", "known_error": "On alloys and other crystals with few anions or none in our tests, it missed measured formation enthalpies by 0.05 eV per atom and volumes by 1.5% on average. Its competing phases and elements may have used one too. Put on one zero, their energies agreed within 0.13 meV per atom in nine of ten, but about one magnetic run in fifty ended in another state."}, "notes": ["A learned potential took the relaxation's first steps, and DFT finished it. No distortion of lower symmetry was looked for, except any that an order of spins or orbitals brings, so the crystal may be unstable against one.", "The values with spin–orbit coupling rest on a further run, with no atom moved. All the others leave it out.", "The hull is built from a list of measured and predicted phases of these elements, in the same method. Most of those were relaxed by a learned potential and then loosely by DFT, which in a few left the potential's cell as it was.", "In our tests the cohesive energies of 22 transition metals missed by 0.4 eV per atom on average, and a compound carries its elements' errors in proportion.", "The states at the Fermi level are averaged over about 0.1 eV.", "A label such as Au1 counts that element's sites, in the structure's order.", "The formation energy is relative to fcc Ca and fcc Au.", "Our list of phases has no other structure of this formula, so none was compared."], "structure": {"cell": {"a": 7.27, "c": 3.979}, "sites": [["Ca", "3f", 0.3752, 0, 0], ["Au", "2d", "1/3", "2/3", 0.5], ["Au", "3g", 0.7677, 0, 0.5]], "relaxed_in": "r²SCAN", "before_relaxation": {"source": "a calculated one, made by putting other elements into a structure from the Materials Project or the Crystallography Open Database and relaxing it with the learned potential PET-OMat", "space_group": "P-62m", "cell": {"a": 7.356, "c": 3.997}, "sites": [["Ca", "3f", 0.3774, 0, 0], ["Au", "2d", "1/3", "2/3", 0.5], ["Au", "3g", 0.7668, 0, 0.5]]}}, "values": {"formation_energy_eV_per_atom": -0.801, "energy_above_hull_meV_per_atom": 0, "cohesive_energy_eV_per_atom": 3.72, "band_gap_eV": 0.0, "states_at_fermi_level_per_eV_per_atom": 0.3, "unenhanced_sommerfeld_coefficient_mJ_per_K2_per_mol_of_atoms": 0.72, "density_g_per_cm3": 10.08, "volume_Å3_per_atom": 22.76, "magnetic_order": "none", "formation_energy_with_spin_orbit_eV_per_atom": -0.798, "band_gap_with_spin_orbit_eV": 0.0, "states_at_fermi_level_with_spin_orbit_per_eV_per_atom": 0.31, "dimensions_of_bonding": 3, "is_polar": false, "nearest_neighbours_Å": {"Au–Au": 2.86, "Ca–Au": 3.03}, "neighbours": {"Ca": "10 Au (4 at 3.03, 4 at 3.11 and 2 at 3.48 Å)", "Au1": "3 Au at 2.86 Å and 6 Ca at 3.03 Å", "Au2": "4 Au (2 at 2.86 and 2 at 2.93 Å) and 6 Ca (4 at 3.11 and 2 at 3.48 Å)"}, "shortest_distances_of_other_pairs_Å": {"Ca–Ca": 3.96}, "lowest_mixture_of_other_formulas": [{"formula": "Ca7Au10", "space_group": "Cmce", "share_of_atoms": 0.531, "formation_energy_eV_per_atom": -0.817, "structure_is_by_analogy": true}, {"formula": "CaAu2", "space_group": "Imma", "share_of_atoms": 0.469, "formation_energy_eV_per_atom": -0.763, "structure_is_from": "the Materials Project"}], "energy_above_that_mixture_meV_per_atom": -10}, "notes_on_the_results": {"notes": ["The relaxed crystal is itself among the listed phases, one from Alexandria.", "No lower state came from starting with parallel spins."]}, "run_times": {"relaxation_and_ground_state": ["The learned potential PET-MAD, first guess at the structure, which DFT may not use (8 atoms): 11 s on 4 vCPUs (AMD EPYC).", "r²SCAN single point, 5 runs (8 atoms): from 11 s (225 k-points, light settings) to 27 s (637 k-points) on 4 vCPUs (AMD EPYC), summing to 94 s.", "r²SCAN relaxation (8 atoms, 250 k-points, 4 steps): 22 s on 4 vCPUs (AMD EPYC).", "r²SCAN single point with band energies (8 atoms, 360 k-points, bands at 128 k-points): 43 s on 4 vCPUs (AMD EPYC).", "r²SCAN single point with density of states (8 atoms, 128 k-points, 1,024-point k-mesh for the density of states): 28 s on 4 vCPUs (AMD EPYC).", "r²SCAN+SOC single point with density of states (8 atoms, 128 k-points, 1,024-point k-mesh for the density of states): 31 s on 16 vCPUs (AMD EPYC).", "Together these used 21 vCPU-minutes."]}}